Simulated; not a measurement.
{"formula": "ScCuSn", "space_group": "F-43m", "property": "band gap", "method": {"name": "HSE06, without phonons or spin–orbit coupling, but for the values that name the coupling", "program": "dft", "known_error": "In our tests HSE06 closed several narrow gaps, of up to 0.3 eV, and an optical one of 0.75 eV. A zero can also be false where the real crystal has a lower symmetry."}, "caution": "The crystal's structure or ground state is in some doubt; see the notes after the results.", "values": {"band_gap_eV": 0.0, "band_gap_with_spin_orbit_eV": 0.0}, "structure": {"cell": {"a": 6.196}, "sites": [["Sc", "4a", 0, 0, 0], ["Cu", "4c", 0.25, 0.25, 0.25], ["Sn", "4b", 0.5, 0.5, 0.5]], "relaxed_in": "r²SCAN", "starting_structure": "a calculated one from the Alexandria database"}, "ground_state": {"method": "r²SCAN", "program": "dft", "energy_above_hull_meV_per_atom": 0, "band_gap_eV": 0.0, "band_gap_with_spin_orbit_eV": 0.0, "magnetic_order": "none"}, "notes_on_the_results": {"notes": ["The valence and conduction bands overlap, by at least 0.33 eV.", "When HSE06 is made self-consistent with spin–orbit coupling, any gap is still under 0.05 eV.", "The remaining notes are on the crystal's structure and ground state.", "Learned potentials relaxed some other structures of this formula and put them higher, and DFT didn't calculate them, so one may still be lower."]}, "run_times": {"this_property": ["HSE06 single point with band energies (3 atoms, 6×6×6 k-mesh, bands at 3 k-points): 12 s on 16 vCPUs (Intel Xeon).", "HSE06+SOC single point with band energies (3 atoms, 6×6×6 k-mesh, bands at 1 k-point): 64 s on 16 vCPUs (Intel Xeon).", "Together these used 20 vCPU-minutes."]}}